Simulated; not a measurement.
{"formula": "Rb4CeAc3S8", "space_group": "R-3m", "property": "relaxed structure and formation energy", "method": {"name": "r²SCAN+rVV10", "program": "dft", "known_error": "On compounds with a large volume per atom in our tests, it missed measured formation enthalpies by 0.06 eV per atom and volumes by 1.7% on average."}, "notes": ["A learned potential took the relaxation's first steps, and DFT finished it. No distortion of lower symmetry was looked for, except any that an order of spins or orbitals brings, so the crystal may be unstable against one.", "The values with spin–orbit coupling rest on a further run, with no atom moved and the spins started along c. All the others leave it out.", "The hull is built from a list of measured and predicted phases of these elements, in the same method. Most of those were relaxed by a learned potential and then loosely by DFT, which in a few left the potential's cell as it was.", "A label such as Rb1 counts that element's sites, in the structure's order.", "The formation energy is relative to bcc Rb, fcc Ce, fcc Ac and orthorhombic S₈.", "Our list of phases has no other structure of this formula, so none was compared.", "r²SCAN leaves the 4f electron of trivalent Ce at the Fermi level, which can make an insulator a metal. A partly filled 4f shell has several states in r²SCAN, and a calculation can end in one that is up to 0.1 eV per atom above the lowest.", "Actinium has no stable isotope, so this crystal is radioactive.", "r²SCAN+rVV10 can choose the wrong magnetic order, or give one to a crystal that really has none.", "The moment on Ce is the spin alone, without the orbital moment, which opposes the spin and is usually larger."], "caution": "Some of these results are doubtful; see the notes after them.", "structure": {"cell": {"a": 8.777, "c": 22.855}, "sites": [["Rb", "3a", 0, 0, 0], ["Rb", "9e", 0.5, 0, 0], ["Ce", "3b", 0, 0, 0.5], ["Ac", "9d", 0.5, 0, 0.5], ["S", "6c", 0, 0, 0.2362], ["S", "18h", 0.1622, 0.8378, 0.5679]], "relaxed_in": "r²SCAN+rVV10", "before_relaxation": {"source": "a calculated one from the Alexandria database", "space_group": "R-3m", "cell": {"a": 8.831, "c": 23.16}, "sites": [["Rb", "3a", 0, 0, 0], ["Rb", "9e", 0.5, 0, 0], ["Ce", "3b", 0, 0, 0.5], ["Ac", "9d", 0.5, 0, 0.5], ["S", "6c", 0, 0, 0.235], ["S", "18h", 0.1621, 0.8379, 0.5666]]}}, "values": {"formation_energy_eV_per_atom": -2.165, "energy_above_hull_meV_per_atom": 5, "cohesive_energy_eV_per_atom": 4.9, "band_gap_eV": 1.06, "density_g_per_cm3": 4.64, "volume_Å3_per_atom": 31.77, "magnetic_order": "ferromagnetic", "kind_of_order_is_decided_in_this_method": false, "net_moment_μB_per_formula_unit": 1.0, "formation_energy_with_spin_orbit_eV_per_atom": -2.163, "band_gap_with_spin_orbit_eV": 1.01, "dimensions_of_bonding": 3, "is_polar": false, "nearest_neighbours_Å": {"Ce–S": 2.91, "Ac–S": 2.99, "Rb–S": 3.37}, "neighbours": {"Rb1": "6 S at 3.44 Å [RbS₆ octahedron, angles 82 to 98°]", "Rb2": "6 S at 3.37 Å [RbS₆ octahedron, angles 79 to 101°]", "Ce": "6 S at 2.91 Å [CeS₆ octahedron, angles 86 to 94°]", "Ac": "6 S (2 at 2.99 and 4 at 3.00 Å) [AcS₆ octahedron, angles 83 to 97°]", "S1": "3 Ac at 2.99 Å and 3 Rb at 3.37 Å", "S2": "1 Ce at 2.91 Å, 2 Ac at 3.00 Å and 3 Rb (2 at 3.37 and 1 at 3.44 Å)"}, "lowest_mixture_of_other_formulas": [{"formula": "RbAcS2", "space_group": "R-3m", "share_of_atoms": 0.75, "formation_energy_eV_per_atom": -2.184, "structure_is_by_analogy": true}, {"formula": "RbCeS2", "space_group": "R-3m", "share_of_atoms": 0.25, "formation_energy_eV_per_atom": -2.128, "structure_is_from": "the Materials Project"}], "energy_above_that_mixture_meV_per_atom": 5}, "notes_on_the_results": {"notes": ["Through its 6 S, Ce shares edges with 6 Ac. Through its 6 S, Ac shares edges with 2 Ce and 4 Ac. That count leaves out Rb.", "The magnetic order is undecided, since the lowest states are too close to rank with confidence. The spins lie 8.8 Å or more apart and hardly couple, so they would be paramagnetic at all but the lowest temperatures.", "Whether the band gap is direct is left open, since the calculated cell is nearly 4 copies of a smaller one, whose bands it folds together.", "Beside the open 4f shell of trivalent Ce, the gap in r²SCAN+rVV10 usually opens at the 4f levels, and one of this size was typically a third of HSE06's in our tests."]}, "run_times": {"relaxation_and_ground_state": ["The learned potential PET-MAD, first guess at the structure, which DFT may not use (16 atoms): 10 s on 4 vCPUs (Intel Xeon).", "r²SCAN+rVV10 single point, 5 runs (16 atoms): from 26 s (25 k-points, light settings) to 82 s (25 k-points, spin-polarised) on 4 vCPUs (Intel Xeon), summing to 4.8 min.", "r²SCAN+rVV10 single point, 6 runs (spin-polarised): from 26 s (16 atoms, 128 k-points) to 88 s (32 atoms, 64 k-points) on 16 vCPUs, summing to 4.7 min.", "r²SCAN+rVV10 relaxation (16 atoms, 50 k-points, spin-polarised, 7 steps): 3.5 min on 16 vCPUs (AMD EPYC).", "r²SCAN+rVV10 single point with band energies, 4 runs (16 atoms, spin-polarised): from 49 s (16 k-points, bands at 11 k-points) to 2.1 min (128 k-points, bands at 35 k-points) on 16 vCPUs (Intel Xeon), summing to 5.6 min.", "r²SCAN+rVV10+SOC single point with band energies (16 atoms, 16 k-points, bands at 11 k-points): 2.0 min on 16 vCPUs (Intel Xeon).", "Together these used 4.5 vCPU-hours."]}}